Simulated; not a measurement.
{"formula": "CuCrTiSe4", "space_group": "Imma", "property": "altermagnetism and spin splitting", "method": {"name": "r²SCAN", "program": "dft", "known_error": "Its classing of a given order agreed with a second analysis for all 137 antiferromagnets in our tests, so it is as sure as the calculated order and structure."}, "notes": ["The remaining notes are on the crystal's structure and ground state.", "r²SCAN can give a metal moments that are too large, or that the real one lacks, and can choose the wrong order."], "caution": "The crystal's structure or ground state is in some doubt; see the notes after the results.", "values": {"is_altermagnet": false, "largest_spin_moment_within_a_sphere_μB": 2.9, "best_other_order_less_best_altermagnet_meV_per_magnetic_atom": -34}, "structure": {"cell": {"a": 7.321, "b": 7.491, "c": 10.461}, "sites": [["Cu", "4e", 0, 0.25, 0.6251], ["Cr", "4a", 0, 0, 0], ["Ti", "4c", 0.25, 0.25, 0.25], ["Se", "8h", 0, 0.0096, 0.2441], ["Se", "8i", 0.2354, 0.25, 0.0057]], "relaxed_in": "r²SCAN", "starting_structure": "a calculated one from the Materials Project"}, "ground_state": {"method": "r²SCAN", "program": "dft", "energy_above_hull_meV_per_atom": 0, "magnetic_order": "antiferromagnetic"}, "notes_on_the_results": {"notes": ["In the calculated order, spins are parallel out to 3.75 Å, and opposed in all of the Cr–Cr pairs at 6.38 Å and in none at 7.32 Å. The real crystal's pattern can be another.", "It isn't an altermagnet, since a translation takes one spin's atoms to the other's, which makes the two spins' bands the same at every k-point. Of the orders that were searched, the best altermagnet lies 34 meV per Cr higher. That compares the best order of each sort on the structure and k-points of the search's rougher runs, and so leaves out what each gains by relaxing.", "The remaining notes are on the crystal's structure and ground state.", "The ground state's bands, in r²SCAN, touch or overlap only slightly, and that functional can close a real gap."]}}